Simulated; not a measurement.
{"formula": "SbI2Br3Cl6", "space_group": "C2/m", "property": "relaxed structure and formation energy", "method": {"name": "r²SCAN+rVV10", "program": "our DFT code", "known_error": "On layered crystals in our tests, it missed measured formation enthalpies by 0.08 eV per atom and volumes by 1.9% on average. Its competing phases and elements may have used any of our builds. Put on one zero, their energies agreed within 0.13 meV per atom in nine of ten, but about one magnetic run in fifty ended in another state."}, "notes": ["The values with spin–orbit coupling rest on a further run, with no atom moved. All the others leave it out.", "The hull is built from a list of measured and predicted phases of these elements, in the same method. Most of those were relaxed by a learned potential and then loosely by DFT, which in a few left the potential's cell as it was.", "A label such as Br1 counts that element's sites, in the structure's order.", "Our list of phases has no other structure of this formula, so none was compared.", "The gap of a halide in r²SCAN+rVV10 is typically 25 to 35% too narrow, by our tests."], "caution": "Some of these results are doubtful; see the notes after them.", "values": {"formation_energy_eV_per_atom": -0.497, "energy_above_hull_meV_per_atom": 20, "cohesive_energy_eV_per_atom": 2.0, "band_gap_eV": 1.7, "gap_is_direct": false, "least_direct_gap_eV": 1.83, "density_g_per_cm3": 3.54, "volume_Å3_per_atom": 32.35, "magnetic_order": "none", "formation_energy_with_spin_orbit_eV_per_atom": -0.495, "band_gap_with_spin_orbit_eV": 1.64, "least_direct_gap_with_spin_orbit_eV": 1.7, "dimensions_of_bonding": 2, "is_polar": false, "nearest_neighbours_Å": {"Sb–Cl": 2.37, "I–Br": 2.71}, "neighbours": {"Sb": "6 Cl (2 at 2.37 and 4 at 2.40 Å) [SbCl₆ octahedron]", "I": "3 Br (2 at 2.71 and 1 at 2.72 Å) [IBr₃ trigonal pyramid]", "Br1": "2 I at 2.72 Å (180° apart)", "Br2": "2 I at 2.71 Å (180° apart)", "Cl1": "1 Sb at 2.37 Å", "Cl2": "1 Sb at 2.40 Å"}, "lowest_mixture_of_other_formulas": [{"formula": "SbI3Br2Cl6", "space_group": "P-1", "share_of_atoms": 0.333, "formation_energy_eV_per_atom": -0.527, "structure_is_from": "the Materials Project"}, {"formula": "IBr3", "space_group": "P-1", "share_of_atoms": 0.259, "formation_energy_eV_per_atom": -0.043, "structure_is_by_analogy": true}, {"formula": "SbCl5", "space_group": "P2_1/c", "share_of_atoms": 0.222, "formation_energy_eV_per_atom": -0.907, "structure_is_from": "the Materials Project"}, {"formula": "SbICl8", "space_group": "P4_1", "share_of_atoms": 0.185, "formation_energy_eV_per_atom": -0.694, "structure_is_from": "the Materials Project"}], "energy_above_that_mixture_meV_per_atom": 20}, "structure": {"cell": {"a": 13.511, "b": 7.35, "c": 7.831, "beta": 93.28}, "sites": [["Sb", "2a", 0, 0, 0], ["I", "4i", 0.3309, 0, 0.2944], ["Br", "2d", 0, 0.5, 0.5], ["Br", "4f", 0.25, 0.25, 0.5], ["Cl", "4i", -0.0407, 0, 0.291], ["Cl", "8j", 0.1218, 0.2318, 0.0637]], "relaxed_in": "r²SCAN+rVV10", "before_relaxation": {"source": "a calculated one from the Alexandria database", "space_group": "C2/m", "cell": {"a": 14.049, "b": 7.995, "c": 8.031, "beta": 94.96}, "sites": [["Sb", "2a", 0, 0, 0], ["I", "4i", 0.3253, 0, 0.3182], ["Br", "2d", 0, 0.5, 0.5], ["Br", "4f", 0.25, 0.25, 0.5], ["Cl", "4i", 0.0065, 0, 0.2987], ["Cl", "8j", 0.123, 0.2142, 0.0122]]}}, "repeats": [{"of": "relaxation and ground state", "report": ["VASP relaxed SbI₂Br₃Cl₆ again in r²SCAN+rVV10, from our DFT code's structure but with its own starting spins, with VASP's own PAW files and energies of the elements. Our DFT code's values are in brackets.", "It has space group C2/m, with a = 13.519 Å (13.511 Å), b = 7.355 Å (7.350 Å), c = 7.832 Å (7.831 Å), β = 93.26° (93.28°), and no atom shifted by more than 0.003 Å within the cell.", "Formation energy: −0.492 eV per atom (−0.497).", "Volume: 32.40 Å³ per atom (32.35).", "Gap: 1.70 eV (1.70)."], "run_times": {"this_calculation": ["The learned potential PET-OMat, finite-difference Hessian to precondition DFT's relaxation, 2 runs (12 atoms): 8 s each on 4 vCPUs (Intel Xeon)."]}}], "notes_on_the_results": {"notes": ["DFT reaches this structure both by itself and after a learned potential has taken the relaxation's first steps. No distortion of lower symmetry was looked for, except any that an order of spins or orbitals brings, so the crystal may be unstable against one.", "The crystal's relaxation moved far from the starting structure.", "Through its 6 Cl, Sb shares no corner. Through its 3 Br, I shares corners with 3 I (I–Br–I 180°).", "The strongest bonds, judged by their lengths, form layers and separate SbCl₆ groups, and the shortest contact between those is Cl–Cl at 3.39 Å. That joins two of one kind of part, and not parts of different kinds.", "The formation energy is relative to rhombohedral Sb, solid I₂, solid Br₂ and Cl₂ molecules.", "No moments survive from a start with parallel spins.", "The band gap is indirect, from the zone-boundary point k = (0.5, 0.5, 0) to a point near k = (0.99, 0.3, −0.48). The least direct gap lies at a point near k = (0.8, 0.29, −0.34). Here k is in the reciprocal axes of the conventional cell."]}, "run_times": {"relaxation_and_ground_state": ["The learned potential PET-MAD, first guess at the structure, which DFT may not use (12 atoms): 16 s on 4 vCPUs (AMD EPYC).", "Our DFT code, r²SCAN+rVV10 single point, 3 runs (12 atoms): from 12 s (18 k-points) to 31 s (3×3×3 k-mesh, spin-polarised) on 4 vCPUs (Intel Xeon), summing to 69 s.", "Our DFT code, r²SCAN+rVV10 relaxation, 4 runs (12 atoms): from 5 s (18 k-points, 2 steps) to 13 s (120 k-points, 2 steps) on 16 vCPUs (Intel Xeon), summing to 39 s.", "Our DFT code, r²SCAN+rVV10 single point with band energies, 3 runs (12 atoms, 3×3×3 k-mesh): from 8 s (bands at 60 k-points) to 11 s (bands at 67 k-points) on 16 vCPUs (Intel Xeon), summing to 29 s.", "Our DFT code, r²SCAN+rVV10+SOC single point with band energies (12 atoms, 18 k-points, bands at 15 k-points): 12 s on 16 vCPUs (Intel Xeon).", "Together these used 27 vCPU-minutes."]}}